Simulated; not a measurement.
{"formula": "Ca3In2Br8", "space_group": "C2/m", "property": "orbital make-up of the electronic states", "method": {"name": "r²SCAN+rVV10, with Löwdin's projections of the states", "program": "our DFT code", "known_error": "In our tests on 61 crystals, our DFT code and VASP agreed within 0.05 eV on a centre and 1 point on a share nine times in ten, but another choice of orbitals often changes a share by 10 to 60% of itself, and typically moves a centre by 0.1 eV, or by 0.3 for an early metal's d and 0.7 for a metal's p."}, "notes": ["Our DFT code projects the states on free atoms' orbitals, made orthogonal by Löwdin's method, and our own script averages over energy, so counts and shares are approximate.", "A shell's centre is the mean energy of the middle 80% of its filled states, over all its element's atoms, and its marks are the means around their 10% and 90% points. Its count includes its share of the bonds, so a formally empty shell has one too.", "Energies are from the valence-band top, and states are counted down to −17 eV. A shell may have gaps between its marks, so its centre is a mean and needn't be a level. Weight in a distant band can pull a mark far out, and the centre too.", "The shares of the highest filled and the lowest empty state are means over any states that are degenerate with them. Those within 0.3 eV can differ, since a flatter band nearby can outweigh that state.", "The rest of the states lies in shells that aren't named, such as most elements' outer s, or in no orbital, as between the atoms. Most metals' empty p shells aren't projected on, so their neighbours' counts and shares take in part of that weight.", "The empty d shell of Ca is projected on for the shares, and not for the counts.", "The d shell of Ca is wide enough to take in part of the neighbours' states, so its weight in the filled states can be too high.", "These states are calculated without spin–orbit coupling, which would split Br 4p and In 5p.", "The remaining notes are on the crystal's structure and ground state.", "The gap of a halide in r²SCAN+rVV10 is typically 25 to 35% too narrow, by our tests."], "values": {"filled_shells": {"In 5s": {"electrons_per_atom": 2.0, "centre_eV": -2.05, "lower_mark_eV": -4.1, "upper_mark_eV": -0.1}, "In 5p": {"electrons_per_atom": 0.8, "centre_eV": null, "lower_mark_eV": null, "upper_mark_eV": -1.8}, "Br 4p": {"electrons_per_atom": 5.6, "centre_eV": -2.22, "lower_mark_eV": -3.3, "upper_mark_eV": -1.3}}, "shares_within_0.3_eV_of_the_valence_band_top_percent": {"Br 4p": 47, "In 5s": 47, "Ca 3d": 3, "In 5p": 1, "the rest": 2}, "shares_within_0.3_eV_of_the_conduction_band_bottom_percent": {"In 5p": 68, "Ca 3d": 14, "Br 4p": 5, "the rest": 13}, "shares_of_the_highest_filled_state_percent": {"Br 4p": 52, "In 5s": 44, "Ca 3d": 2, "the rest": 2}, "shares_of_the_lowest_empty_state_percent": {"In 5p": 69, "Ca 3d": 3, "Br 4p": 1, "the rest": 27}}, "structure": {"cell": {"a": 15.843, "b": 8.438, "c": 7.337, "beta": 108.14}, "sites": [["Ca", "2a", 0, 0, 0], ["Ca", "4h", 0, 0.258, 0.5], ["In", "4i", 0.2697, 0, 0.839], ["Br", "4i", 0.1044, 0, 0.4034], ["Br", "4i", 0.3843, 0, 0.5523], ["Br", "8j", 0.1065, 0.2374, 0.898]], "relaxed_in": "r²SCAN+rVV10", "starting_structure": "a calculated one from the Alexandria database"}, "ground_state": {"method": "r²SCAN+rVV10", "program": "our DFT code", "energy_above_hull_meV_per_atom": 40, "magnetic_order": "none"}, "notes_on_the_results": {"notes": ["Part of In 5p lies far down, among the s bands, which pull its lower mark down to −14.3 eV, and can pull its centre too, which comes out at −4.43 eV, so neither is given as a value."]}, "run_times": {"this_property": ["Our DFT code, r²SCAN+rVV10 single point with density of states, 2 runs (13 atoms, 4×4×4 k-mesh, 8×8×8 k-mesh for the density of states): 28 to 38 s each on 16 vCPUs (AMD EPYC).", "Of these, the runs added for the analysis of the shells (methods run: r²SCAN+rVV10) used 7.5 vCPU-minutes.", "Of these, the runs added for the analysis of the band edges (methods run: r²SCAN+rVV10) used 10 vCPU-minutes.", "A calculation may also rest on runs that weren't added for it."]}}